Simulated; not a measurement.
{"series": "Capture at the levels of As_N–v_N in wurtzite GaN", "what_changes": "the charge", "about": "These values are gathered from the members' own records, and the series may have further members that aren't given here. A pair of members is compared in the methods that have both. The methods disagree on it if two put it in opposite orders, each by more than any stated margin, and it's otherwise too close to tell if one is within that margin. Signs are counted likewise. A percentage is null where the mean size is within the margin. Agreement between methods doesn't show that they're right.", "quantities": [{"quantity": "the level above the valence band, in eV", "methods_and_checks": ["DFT, in supercells of 120 to 224 sites, with the screened hybrid HSE06, r²SCAN with 1/ε∞ of exact exchange (DD-r²SCAN), the middle-range hybrid HISS and plain r²SCAN. Each has its own band edges and its own curves, along the line between the two charges' minima. A small v is a vacancy. HSE06's levels passed their lab check, missing 55 measured ones, mostly in Si, Ge and GaN, by 0.13 eV on average (10% of the gap), while HISS's and r²SCAN's failed it. HSE06's differences within a host missed by 0.14 eV, nearly their own mean size, its only three in oxides were about 0.4 eV too shallow, and no gate oxide or silicon nitride was checked."], "members": [{"member": "(+3/+2)", "note": "+2 is never the stable charge. Its own record has further notes. It's outside the gap in r²SCAN.", "HSE06": 0.55, "r²SCAN": -0.05}, {"member": "(+2/+1)", "note": "+2 is never the stable charge. It's outside the gap in r²SCAN.", "HSE06": 0.45, "DD-r²SCAN": 0.71, "HISS": 0.87, "r²SCAN": -0.06}, {"member": "(+1/0)", "note": "Its own record has further notes.", "HSE06": 2.63, "DD-r²SCAN": 2.82, "HISS": 3.11, "r²SCAN": 1.99}, {"member": "(0/-1)", "HSE06": 2.79, "DD-r²SCAN": 3.07, "HISS": 3.24, "r²SCAN": 2.23}]}, {"quantity": "the mean of the two charges' relaxation energies, in eV", "methods_and_checks": ["DFT, in supercells of 120 to 224 sites, with the screened hybrid HSE06, r²SCAN with 1/ε∞ of exact exchange (DD-r²SCAN), the middle-range hybrid HISS and plain r²SCAN. Each has its own band edges and its own curves, along the line between the two charges' minima. A small v is a vacancy. These missed their lab check: 20 in HSE06, mostly in GaN, were too large by 0.17 eV on average (53% of their mean), as an offset and not a factor, though changes within a host were good to 28%."], "members": [{"member": "(+3/+2)", "note": "+2 is never the stable charge. Its own record has further notes.", "HSE06": 0.86, "DD-r²SCAN": 0.89, "HISS": 0.94, "r²SCAN": 0.78}, {"member": "(+2/+1)", "note": "+2 is never the stable charge. r²SCAN's rests on an extended curve.", "HSE06": 0.7, "DD-r²SCAN": 0.74, "HISS": 0.83, "r²SCAN": 0.58}, {"member": "(+1/0)", "note": "Its own record has further notes.", "HSE06": 0.75, "DD-r²SCAN": 0.78, "HISS": 0.84, "r²SCAN": 0.68}, {"member": "(0/-1)", "HSE06": 0.69, "DD-r²SCAN": 0.72, "HISS": 0.79, "r²SCAN": 0.63}], "agreement": {"margin": 0.03, "all methods": {"on_each_member's_sign": {"agree": 4, "disagree": 0}, "on_each_pair's_order": {"agree": 4}}, "DD-r²SCAN against HSE06": {"on_each_member's_sign": {"agree": 4, "disagree": 0}, "on_each_pair's_order": {"agree": 5, "disagree": 0}, "mean_difference": 0.0325, "mean_absolute_difference_as_percent_of_the_mean_size": 4.3, "mean_absolute_difference_in_changes_between_members_as_percent_of_their_mean_size": 5.4}, "HISS against HSE06": {"on_each_member's_sign": {"agree": 4, "disagree": 0}, "on_each_pair's_order": {"agree": 4, "disagree": 0}, "mean_absolute_difference_as_percent_of_the_mean_size": 13.3, "mean_absolute_difference_in_changes_between_members_as_percent_of_their_mean_size": 28.6}, "r²SCAN against HSE06": {"on_each_member's_sign": {"agree": 4, "disagree": 0}, "on_each_pair's_order": {"agree": 5, "disagree": 0}, "mean_difference": -0.0825, "mean_absolute_difference_as_percent_of_the_mean_size": 11.0, "mean_absolute_difference_in_changes_between_members_as_percent_of_their_mean_size": 33.9}}}, {"quantity": "the classical barrier to capturing an electron, in eV, where the level is in the gap and the curves give one under 2.5", "methods_and_checks": ["DFT, in supercells of 120 to 224 sites, with the screened hybrid HSE06, r²SCAN with 1/ε∞ of exact exchange (DD-r²SCAN), the middle-range hybrid HISS and plain r²SCAN. Each has its own band edges and its own curves, along the line between the two charges' minima. A small v is a vacancy. These missed their lab check: half of 16 in HSE06 were 0.12 to 2.3 eV where the measured activation energy is under 0.09, so a high one doesn't show that the real capture is slow."], "members": [{"member": "(+3/+2)", "note": "+2 is never the stable charge. Its own record has further notes. HSE06's and DD-r²SCAN's rest on an extended curve."}, {"member": "(+2/+1)", "note": "+2 is never the stable charge."}, {"member": "(+1/0)", "note": "Its own record has further notes. DD-r²SCAN's and HISS's rest on an extended curve.", "HSE06": 0.01, "DD-r²SCAN": 0.0, "HISS": 0.0, "r²SCAN": 0.04}, {"member": "(0/-1)", "HSE06": 0.03, "DD-r²SCAN": 0.0, "HISS": 0.0}]}, {"quantity": "the classical barrier to capturing a hole, in eV, where the level is in the gap and the curves give one under 2.5", "methods_and_checks": ["DFT, in supercells of 120 to 224 sites, with the screened hybrid HSE06, r²SCAN with 1/ε∞ of exact exchange (DD-r²SCAN), the middle-range hybrid HISS and plain r²SCAN. Each has its own band edges and its own curves, along the line between the two charges' minima. A small v is a vacancy. These missed their lab check: half of 16 in HSE06 were 0.12 to 2.3 eV where the measured activation energy is under 0.09, so a high one doesn't show that the real capture is slow."], "members": [{"member": "(+3/+2)", "note": "+2 is never the stable charge. Its own record has further notes.", "HSE06": 0.02, "DD-r²SCAN": 0.0, "HISS": 0.0}, {"member": "(+2/+1)", "note": "+2 is never the stable charge. DD-r²SCAN's and HISS's rest on an extended curve.", "HSE06": 0.01, "DD-r²SCAN": 0.0, "HISS": 0.01}, {"member": "(+1/0)", "note": "Its own record has further notes."}, {"member": "(0/-1)"}]}]}